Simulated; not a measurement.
{"formula": "Cs5TaS4Br2", "space_group": "Amm2", "property": "effective masses", "method": {"name": "r²SCAN+rVV10 without spin–orbit coupling or phonons, as the bare bands' conductivity masses, averaged over each edge's carriers at 300 K", "program": "The DFT code and BoltzTraP2 26.3.1", "known_error": "We have no test on bands as narrow as its holes', whose masses depend strongly on the functional, and whose real carriers often hop as small polarons, while in our tests the electrons' masses of 12 semiconductors were 8% off HSE06's."}, "notes": ["A carrier's mass is the harmonic mean over directions.", "The distance to the next band is the least at one k-point, among the states within 0.1 eV of the edge.", "Spin–orbit coupling on its heavy atoms can change the masses markedly.", "Values are capped at 50 mₑ. A heavier mass is only rough, and the interpolation's noise can make it far too light.", "Coordinates of k are in the reciprocal axes of the conventional cell.", "The remaining notes are on the crystal's structure and ground state.", "The gap in r²SCAN+rVV10 is typically 20 to 30% too narrow, by our tests."], "structure": {"cell": {"a": 10.5, "b": 11.51, "c": 8.182}, "sites": [["Cs", "2a", 0, 0, 0], ["Cs", "8f", 0.2701, 0.1863, 0.4577], ["Ta", "2b", 0.5, 0, 0.9363], ["S", "4c", 0.3214, 0, 0.0956], ["S", "4e", 0.5, 0.1579, 0.7692], ["Br", "4d", 0, 0.2271, 0.7131]], "relaxed_in": "r²SCAN+rVV10", "starting_structure": "a calculated one from the Alexandria database"}, "values": {"electron_mass_mₑ": 1.7, "electron_masses_by_direction_mₑ": {"along c": 0.85, "along b": 2.4, "along a": 4.6}, "electron_density_of_states_mass_mₑ": 1.8, "effective_density_of_conduction_states_at_300_K_per_cm3": 5.8e+19, "conduction_bottom_at": "zone-boundary point k = (0.5, 1, 0)", "distance_to_the_next_conduction_band_eV": 0.04, "hole_mass_mₑ": 4.2, "hole_masses_by_direction_mₑ": {"along a": 1.5, "along c": 44, "along b": "over 50"}, "hole_density_of_states_mass_mₑ": 10, "effective_density_of_valence_states_at_300_K_per_cm3": 8e+20, "valence_top_at": "zone-boundary point k = (0, 0.5, 0.5)", "distance_to_the_next_valence_band_eV": 0.0}, "ground_state": {"method": "r²SCAN+rVV10", "program": "dft", "energy_above_hull_meV_per_atom": 76, "magnetic_order": "none"}, "notes_on_the_results": {"notes": ["Holes, whose edge lies at the zone-boundary point k = (0, 0.5, 0.5): 1.47 mₑ along a, 44.1 along c and 82 along b, with a harmonic mean of 4.21. Their density-of-states mass, with all bands and valleys, is 10.1 mₑ. At the edge's own wavevector, the next band lies 0.12 eV lower. Among the states within 0.1 eV of the edge, that vertical distance falls to zero."]}, "run_times": {"this_property": ["r²SCAN+rVV10 single point with band energies, 5 runs (12 atoms, 24 k-points): from 16 s (bands at 27 k-points) to 67 s (bands at 320 k-points) on 16 vCPUs (Intel Xeon), summing to 3.3 min.", "BoltzTraP2, band interpolation and Boltzmann transport (12 atoms, 6 bands, 406 irreducible k-points): 3 s on 4 vCPUs (AMD EPYC).", "Together these used 53 vCPU-minutes."]}}